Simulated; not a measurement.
{"formula": "C8H20I4N2O2Pb", "space_group": "C2/c", "property": "effective masses", "method": {"name": "r²SCAN+rVV10 without spin–orbit coupling or phonons, as the bare bands' conductivity masses, averaged over each edge's carriers at 300 K", "program": "The DFT code and BoltzTraP2 26.3.1", "known_error": "Without spin–orbit coupling, masses in compounds of Tl, Pb, Bi, Po or At can be far off, and in our tests on two lead chalcogenides were about four times the measured ones or more."}, "notes": ["The layers lie in the ab plane.", "A carrier's mass is the harmonic mean over directions.", "The distance to the next band is the least at one k-point, among the states within 0.1 eV of the edge.", "Spin–orbit coupling on its heavy atoms can change the masses markedly.", "Values are capped at 50 mₑ. A heavier mass is only rough, and the interpolation's noise can make it far too light.", "Coordinates of k are in the reciprocal axes of the conventional cell.", "The remaining notes are on the crystal's structure and ground state.", "The gap in r²SCAN+rVV10 is typically 20 to 30% too narrow, by our tests.", "With spin–orbit coupling a gap in r²SCAN+rVV10 is usually too narrow, so it needn't be nearer the real one than the gap without."], "caution": "The crystal's structure or ground state is in some doubt; see the notes after the results.", "values": {"electron_mass_mₑ": 0.43, "electron_masses_by_direction_mₑ": {"along b": 0.28, "along a": 0.29, "normal to the ab plane": "over 50"}, "electron_mass_within_layers_mₑ": 0.28, "electron_density_of_states_mass_mₑ": 1.4, "effective_density_of_conduction_states_at_300_K_per_cm3": 4.2e+19, "conduction_bottom_at": "zone-boundary point k = (1, 0, 0)", "distance_to_the_next_conduction_band_eV": 0.0, "hole_mass_mₑ": 0.4, "hole_masses_by_direction_mₑ": {"along b": 0.26, "along a": 0.27, "normal to the ab plane": "over 50"}, "hole_mass_within_layers_mₑ": 0.26, "hole_density_of_states_mass_mₑ": 0.82, "effective_density_of_valence_states_at_300_K_per_cm3": 1.8e+19, "valence_top_at": "zone-boundary point k = (1, 0, 0)", "distance_to_the_next_valence_band_eV": 0.0}, "structure": {"cell": {"a": 9.364, "b": 8.667, "c": 23.023, "beta": 94.58}, "sites": [["N", "8f", 0.0821, 0.2147, 0.1111], ["H", "8f", 0.007, 0.0988, 0.183], ["H", "8f", 0.0395, 0.318, 0.1243], ["H", "8f", 0.0662, 0.0223, 0.6273], ["H", "8f", 0.0848, 0.1775, 0.5246], ["H", "8f", 0.1194, 0.3177, 0.0309], ["H", "8f", 0.1386, 0.1133, 0.0335], ["H", "8f", 0.1422, 0.2964, 0.4681], ["H", "8f", 0.1884, 0.2117, 0.127], ["H", "8f", 0.1984, 0.0269, 0.8763], ["H", "8f", 0.2064, 0.1768, 0.3813], ["Pb", "4e", 0, 0.6085, 0.25], ["C", "8f", 0.0057, 0.0817, 0.136], ["C", "8f", 0.0737, 0.2104, 0.046], ["C", "8f", 0.081, 0.1924, 0.4775], ["C", "8f", 0.1451, 0.0743, 0.3924], ["O", "8f", 0.1448, 0.06, 0.4539], ["I", "8f", 0.0537, 0.3962, 0.8896], ["I", "8f", 0.2372, 0.3427, 0.2514]], "relaxed_in": "r²SCAN+rVV10", "starting_structure": "a measured one from the Crystallography Open Database"}, "ground_state": {"method": "r²SCAN+rVV10", "program": "dft", "energy_above_hull_meV_per_atom": 132, "magnetic_order": "none"}, "notes_on_the_results": {"notes": ["Electrons, whose edge lies at the zone-boundary point k = (1, 0, 0): 0.28 mₑ along b, 0.29 along a and 660 normal to the ab plane, with a harmonic mean of 0.43. Within the layers the mass runs from 0.28 mₑ along b to 0.29 along a, with a harmonic mean of 0.28. Their density-of-states mass, with all bands and valleys, is 1.41 mₑ. Two bands meet at the edge, to within 5 meV.", "Holes, whose edge lies at the zone-boundary point k = (1, 0, 0): 0.26 mₑ along b, 0.27 along a and 81 normal to the ab plane, with a harmonic mean of 0.40. Within the layers the mass runs from 0.26 mₑ along b to 0.27 along a, with a harmonic mean of 0.26. Their density-of-states mass, with all bands and valleys, is 0.82 mₑ. At the edge's own wavevector, the next band lies 0.01 eV lower. Among the states within 0.1 eV of the edge, that vertical distance falls to zero.", "The remaining notes are on the crystal's structure and ground state.", "The ground state's band edges weren't searched for again with spin–orbit coupling, so its gap with that may be too wide."]}, "run_times": {"this_property": ["r²SCAN+rVV10 single point with band energies, 7 runs (74 atoms, 15 k-points): from 11 s (bands at 1 k-point) to 2.0 min (bands at 262 k-points) on 16 vCPUs (AMD EPYC), summing to 8.4 min.", "BoltzTraP2, band interpolation and Boltzmann transport (74 atoms, 8 bands, 604 irreducible k-points): 9 s on 4 vCPUs (AMD EPYC).", "Together these used 2.3 vCPU-hours."]}}